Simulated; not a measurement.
{"formula": "CoMoSeO6", "space_group": "P2_12_12", "property": "magnetic ordering temperature, exchange couplings and magnons", "method": {"name": "r²SCAN+U+rVV10 (U = 2.3 eV on Co and 2.7 eV on Mo) fit to collinear orders' energies, with a classical Monte Carlo", "program": "The DFT code and UppASD 6.0.2", "known_error": "On oxides and fluorides with a U it was mostly too low, and came within a quarter of the measured ordering temperature for 7 of 9 in our first test but only 1 of 11 in a second, where it gave 0.1 to 2 times the measured one, and it was far too high for a ferromagnetic iodide."}, "notes": ["These values belong to the calculated collinear order, which may well not be the real one, and another order would have others.", "The couplings are from the energies of collinear orders, with the relaxed crystal held. 16 runs were made, in cells of up to 36 atoms. The k-meshes have 24 to 48 points.", "The Curie–Weiss temperature is much rougher than an ordering temperature, and can have the wrong sign where couplings compete.", "A coupling's neighbours are the number of such pairs that an atom of its first site has, on average.", "With the same couplings, quantum spins S would have mean-field and Curie–Weiss temperatures (S + 1)/S times as large as these classical ones.", "With a U the couplings and magnons may still be too strong. Classical spins order too low, which can hide that in the temperature.", "The remaining notes are on the crystal's structure and ground state.", "In our tests on oxides, the gap in r²SCAN with a U missed measured ones by 0.5 eV on average, and was about as often too wide as too narrow.", "r²SCAN+U+rVV10 can choose the wrong magnetic order, or give one to a crystal that really has none."], "caution": "Some of these results are doubtful; see the notes after them.", "values": {"neel_temperature_K": 15, "mean_field_temperature_K": 38, "curie_weiss_temperature_K": -46, "model_keeps_the_order": true, "magnon_bandwidth_meV": 6.7, "fastest_magnon_speed_km_per_s": 2.5, "mean_spins_with_what_they_induce_μB": {"Co": 3.0}, "chief_couplings": [{"pair": "Co–Co", "distance_Å": 3.58, "neighbours": 4, "spins": "opposed", "J_meV": -2.72}, {"pair": "Co–Co", "distance_Å": 4.94, "neighbours": 2, "spins": "parallel", "J_meV": -0.17}, {"pair": "Co–Co", "distance_Å": 5.09, "neighbours": 2, "spins": "parallel", "J_meV": -0.33}, {"pair": "Co–Co", "distance_Å": 7.1, "neighbours": 2, "spins": "parallel", "J_meV": -0.03}]}, "structure": {"cell": {"a": 4.942, "b": 5.094, "c": 8.712}, "sites": [["Co", "2a", 0, 0, 0.0267], ["Mo", "2b", 0, 0.5, 0.6807], ["Se", "2b", 0, 0.5, 0.2333], ["O", "4c", 0.1692, 0.2853, 0.5661], ["O", "4c", 0.2075, 0.6721, 0.1095], ["O", "4c", 0.2469, 0.1921, 0.2047]], "relaxed_in": "r²SCAN+U+rVV10 (U = 2.3 eV on Co and 2.7 eV on Mo)", "starting_structure": "a calculated one from the Open Quantum Materials Database"}, "ground_state": {"method": "r²SCAN+U+rVV10", "program": "dft", "energy_above_hull_meV_per_atom": 45, "magnetic_order": "antiferromagnetic"}, "notes_on_the_results": {"notes": ["They are fitted to E = −Σ J e·e over pairs of unit vectors, so a positive J favours parallel spins. There are 5 couplings, out to 8.7 Å, which take in those of longer bonds. Of the couplings, 1 is too small to tell from none, and taken as none. The fit has no separate term for one bond within that reach, at 7.10 Å, so its coupling is either missing or taken in by others. The fit misses the energies by 0.00 meV per spin, where those energies span 11 meV per spin.", "All of one atom's couplings add up to: Co +9.82 meV. In such a sum each counts as positive where it favours this order. In the model, parallel spins lie 11 meV per spin above this order, with the structure held.", "In the model this order is stable against every small turn, so no spiral, canting or other order lies lower.", "In one direction its order has next to no stiffness, since its layers or chains are hardly coupled or since couplings cancel, and a lone layer or chain of such spins never quite orders. So the Monte Carlo's figure is only an estimate: the temperature at which the order spreads across the finite sample that was simulated, or across one of its layers. Whether and where the real crystal orders would depend on its anisotropy and on quantum fluctuations, which are left out.", "The magnons are from linear spin-wave theory without anisotropy. The long waves' speed in the slowest direction couldn't be settled."]}, "run_times": {"this_property": ["r²SCAN+U+rVV10 single point, 15 runs (spin-polarised): from 12 s (18 atoms, 48 k-points) to 31 s (36 atoms, 32 k-points) on 16 vCPUs, summing to 6.0 min.", "r²SCAN+U+rVV10 single point (18 atoms, 48 k-points, spin-polarised): 35 s on 4 vCPUs (AMD EPYC).", "UppASD, classical Heisenberg Monte Carlo temperature scan with the model's ground state and spin waves (2 spins and 10 couplings per cell, supercells of some thousands of spins): 26 s on 16 vCPUs (AMD EPYC).", "Together these used 1.8 vCPU-hours."]}}